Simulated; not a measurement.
{"formula": "MgSiO3", "space_group": "R-3", "property": "point defect", "of": {"defect": "Ni on Mg's site"}, "method": {"name": "HSE06 supercell at one k-point, with the atoms held where r²SCAN left them after a search in PBEsol, and corrected for its size", "program": "VASP 6.6.1, with our DFT code for the band gap and the permittivities, and pydefect 0.10.1 for the correction", "known_error": "Twelve levels of V to Ni in five semiconductors, none an oxide or halide, lay 0.2 eV too near the valence band on average and up to 0.75."}, "notes": ["Charges from +2 to −2 were calculated, in a supercell of 80 atoms whose images lie 9.5 Å apart. There, at one mean-value k-point, away from Γ, VASP relaxed 23 defect structures with PBEsol, and then, with r²SCAN, the best at each charge that the defect held. A relaxation stops, often at its first step in the second functional, once it is predicted to gain under 4 meV more in the first or 8 meV in the second, and that gain is counted. One that runs out of steps may have up to 50 meV left. The size correction (after Kumagai and Oba) uses a static permittivity of 9.2 to 9.3 by axis.", "VASP then ran HSE06 on five of the defect's structures and on the perfect cell, with the atoms held. Those are the states that were stable in r²SCAN or might become so, with any other spin that lay lowest in PBEsol but that neither of the two could hold, and the hybrid hasn't tested any other charge. The valence-band top is the perfect cell's highest level, moved by r²SCAN's step from its k-point to the true top, and the gap of 8.1 eV is HSE06's by our DFT code.", "Where Ni has a partly filled d or f shell, its levels are less sure, since its structures and spins come from semilocal functionals, and a hybrid too can misplace such a shell.", "An electron that might trap itself beside it wasn't sought. Only the nearest neighbours are listed, so longer bonds may be left out.", "The remaining notes are on the crystal's structure and ground state.", "The gap in r²SCAN is typically 20 to 30% too narrow, by our tests."], "caution": "Some of these results are doubtful; see the notes after them.", "structure": {"cell": {"a": 4.731, "c": 13.562}, "sites": [["Mg", "6c", 0, 0, 0.1404], ["Si", "6c", 0, 0, 0.3422], ["O", "18f", 0.0113, 0.3807, 0.9264]], "relaxed_in": "r²SCAN", "starting_structure": "a calculated one from the Materials Project"}, "values": {"host_band_gap_eV": 8.13, "stable_charges": [2, 1, 0, -1], "transition_levels": [{"charges": "+2/+1", "above_valence_band_eV": 0.42, "below_conduction_band_eV": 7.72}, {"charges": "+1/0", "above_valence_band_eV": 0.85, "below_conduction_band_eV": 7.28}, {"charges": "0/-1", "above_valence_band_eV": 5.86, "below_conduction_band_eV": 2.27}]}, "ground_state": {"method": "r²SCAN", "program": "our DFT code", "energy_above_hull_meV_per_atom": 109, "magnetic_order": "none"}, "notes_on_the_results": {"notes": ["As the Fermi level rises through the gap, the defect's charge goes from +2 to +1, then 0, then −1. (+2/+1) lies 0.42 eV above the valence-band top and 7.72 eV below the conduction-band bottom. (+1/0) lies 0.85 eV above the valence-band top and 7.28 eV below the conduction-band bottom. (0/−1) lies 5.86 eV above the valence-band top and 2.27 eV below the conduction-band bottom.", "Counting from the valence-band top, the study from r²SCAN's energies, in the same gap, has (+2/+1) at 1.14 eV; (+1/0) at 1.54 eV; (0/−1) at 6.04 eV; (−1/−2) at 8.01 eV.", "At a charge of 0, with two unpaired electrons and 87% of the atoms' spin on one Ni, it has 6 O at 2.00 to 2.14 Å, where Mg had 6 O at 1.99 to 2.17 Å. At a charge of −1, with one unpaired electron and 95% of the atoms' spin on one Ni, it has 6 O at 1.99 to 2.37 Å, where Mg had 6 O at 1.99 to 2.17 Å. At a charge of +1, with one unpaired electron and 77% of the atoms' spin on one Ni, it has 6 O at 1.91 to 2.11 Å, where Mg had 6 O at 1.99 to 2.17 Å. At a charge of +2, it has 6 O at 1.93 to 1.97 Å, where Mg had 6 O at 1.99 to 2.17 Å.", "HSE06 often makes so wide a gap too narrow, by a few tenths of an eV or, in the widest, by over 2 eV, so levels may lie further from one edge or both than is given, and one just inside the true gap may be missed.", "The remaining notes are on the crystal's structure and ground state.", "The crystal lies 109 meV per atom above another structure of this formula, a measured one (COD 1548551) in space group P2_1/c."]}, "run_times": {"this_property": ["Our DFT code, r²SCAN single point (10 atoms, 100 k-points): 5 s on 4 vCPUs (AMD EPYC).", "Our DFT code, HSE06 single point with band energies (10 atoms, 4×4×4 k-mesh, bands at 1 k-point): 11 s on 16 vCPUs (AMD EPYC).", "Our DFT code, r²SCAN single point with band energies (10 atoms, 6×6×6 k-mesh, bands at 4 k-points): 7 s on 4 vCPUs (AMD EPYC).", "Our DFT code, r²SCAN DFPT Γ-point phonons, permittivity and Born charges with their ground state (10 atoms, 100 k-points, further k-points of its own for the field's response): 11 s on 16 vCPUs (AMD EPYC).", "pydefect, finite-size charge corrections, 28 runs: 2 to 3 s each on 4 vCPUs, summing to 61 s.", "Its runs, timed or not, include those on the perfect crystal, and the semilocal search for the defect's structures."]}}